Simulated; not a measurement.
{"formula": "CuBr2·4H2O", "space_group": "P2_1/c", "property": "Bader charges", "method": {"name": "r²SCAN+U+rVV10 (U = 3 eV on Cu), with Bader's analysis of the density", "program": "our DFT code", "known_error": "In our tests on over 100 crystals, our DFT code's and VASP's mean charges of an element differed by 0.01 e in the median, and by about 0.3 e at most, in perchlorates, where our DFT code's match a calculation with all the electrons."}, "notes": ["A Bader charge is not an oxidation state: in a salt it's usually smaller, and in an alloy it also counts how the atoms share the space.", "Our own script averages the atoms' charges, and gives any maximum of the density on a bond between two like atoms of a non-metal or metalloid to those atoms.", "The remaining notes are on the crystal's structure and ground state.", "In our tests on ten oxides and oxychlorides of divalent Cu, the gap in r²SCAN with a U missed measured ones by 0.4 eV on average, and was from 1.0 too narrow to 0.4 too wide.", "r²SCAN+U+rVV10 can choose the wrong magnetic order, or give one to a crystal that really has none."], "values": {"mean_charges_e": {"Cu": 1.05, "O": -1.25, "H": 0.64, "Br": -0.59}, "mean_basin_volumes_Å3": {"Cu": 11.5, "O": 16.8, "H": 1.8, "Br": 35.9}}, "structure": {"cell": {"a": 4.096, "b": 7.151, "c": 11.766, "beta": 105.51}, "sites": [["Cu", "2a", 0, 0, 0], ["O", "4e", 0.1575, 0.0611, 0.1692], ["O", "4e", 0.2452, 0.0567, 0.7061], ["H", "4e", 0.0015, 0.5181, 0.2848], ["H", "4e", 0.2104, 0.1904, 0.6871], ["H", "4e", 0.2271, 0.5091, 0.132], ["H", "4e", 0.3798, 0.003, 0.2094], ["Br", "4e", 0.4168, 0.7512, 0.5219]], "relaxed_in": "r²SCAN+U+rVV10 (U = 3 eV on Cu)", "starting_structure": "a calculated one from the Materials Project"}, "ground_state": {"method": "r²SCAN+U+rVV10", "program": "our DFT code", "energy_above_hull_meV_per_atom": 0, "magnetic_order": "antiferromagnetic"}, "run_times": {"this_property": ["Our DFT code, r²SCAN+U+rVV10 single point with Bader charges (60 atoms, 64 k-points, spin-polarised): 86 s on 16 vCPUs (Intel Xeon)."]}}